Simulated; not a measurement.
{"material": "amorphous Mg₀.₆Ta₀.₄O₁.₆ on GaN", "family": "amorphous insulators on GaN and silicon carbide", "design": {"channel": "GaN", "host": "Mg", "guest": "Ta", "share": 0.4, "nitrogen": 0}, "what": "band alignment of amorphous Mg₀.₆Ta₀.₄O₁.₆ on GaN(0001)", "method": "The line-up is the mean of 10 stacks in r²SCAN, and the insulator's edges are the median of 6 vibrating cells in dielectric-dependent PBE0. All were quenched with the learned potential PET-MAD. The channel's edges are HSE06's, with spin–orbit coupling. The code is our DFT code, but for the channel's lattice and spin–orbit shift and the permittivity, which are VASP's. The interfaces are abrupt, with no interlayer. A stack has a gap if r²SCAN gives it over 0.3 eV at its one k-point. The others are averaged in, and the barriers are unsound if they are the majority. The optical permittivity is from r²SCAN in VASP.", "check_against_measurements": {"summary": "Barriers for holes were compared with 18 photoemission values from three groups, mostly of simple oxides on GaN. A change of insulator within one group's values was 0.63 eV off, against 1.03 eV for predicting no change, but among the metal oxides alone it was hardly better than predicting no change. Barriers for electrons failed the same check (1.6 eV off, no better than no change), and oxynitrides, the interface's own dipole and the other properties are unchecked.", "properties": {"barrier for holes": {"bar": "missed, with an error in a change of 0.63 eV, where 0.5 was allowed and predicting no change gives 1.03", "least_change_taken_as_resolved": "0.65 eV"}}, "failed": {"barrier for electrons": "an error in a change of 1.63 eV, against a bar of 0.50 and 1.60 for predicting no change"}}, "known_limit": "Against 12 measured cases on GaN and SiC, ten of this method's conduction edges were within about 0.8 eV, as often high as low. MgO's was about 3 eV too low, and that of an oxide of Al and Ti 1.5 eV too high. So a change in the barrier for electrons between insulators was no better than predicting none.", "caveats": ["By our own rule, a cell is partly crystallised if its cations' strongest Bragg peak is over half a perfect crystal's. Glassy ones have 0.15 to 0.4 of it, and some lie between.", "The hybrid's gaps of these glasses can miss those of real films by about 2 eV either way. Silica's is 9.9 eV against a measured 8.9 (Afanas'ev and Stesmans, 2000), and MgO's barriers on GaN are 2.3 eV for holes and 0.1 for electrons, against a measured 1.2 and 2.8 (Supardan and colleagues, 2019)."], "why_null": "On GaN, this method put the conduction edge about 3 eV too low for MgO, and 1.5 eV too high for an oxide of Al and Ti, so it gives no barrier for electrons for insulators like those.", "against_photoemission": "This very pair wasn't compared. In the check's MgO on GaN, the insulator's conduction edge over the channel's valence edge is 2.91 eV below one group's measured value, and the barrier for holes is 1.12 eV above one group's measured value. This design may miss by another amount.", "percent_of_stacks_with_a_gap": 100.0, "channel_gap_ev": 3.154, "values": {"electron_barrier_ev": null, "hole_barrier_ev": 1.642, "insulator_gap_ev": 6.569, "density_g_cm3": 5.632, "optical_permittivity": 3.326}, "standard_errors_of_sampling": {"electron_barrier_ev": null, "hole_barrier_ev": 0.114, "insulator_gap_ev": 0.104, "density_g_cm3": 0.063, "optical_permittivity": 0.041}, "partly_crystallised_but_counted_with_the_rest": {"stacks": "0 of 10", "cells_of_the_glass": "0 of 6"}, "definitions": "The barrier for holes is the channel's valence edge less the insulator's, and that for electrons is the insulator's conduction edge less the channel's. By our own rule, the glass's valence edge passes over one filled level for every 20 anions, which in oxides usually puts it 0.2 to 0.7 eV under the highest, and with nitrogen can put it further. Its conduction edge passes over up to as many empty levels that are spread over fewer than ten atoms.", "run_times": ["r²SCAN and HSE06 on the channel's crystal in our DFT code (4 atoms): 11 s on 16 vCPUs (Intel Xeon).", "melt, quench and vibrations of the glass with PET-MAD, 6 runs (117 atoms): 2,294 to 2,632 s each on 4 vCPUs (AMD EPYC).", "r²SCAN relaxation of the glass in our DFT code, 6 runs (117 atoms): 145 to 915 s each on 16 vCPUs (AMD EPYC, Intel Xeon).", "levels of the glass in our DFT code, once with HSE06 and twice with dielectric-dependent PBE0, 6 runs (117 atoms): 263 to 670 s each on 16 vCPUs (AMD EPYC, Intel Xeon).", "melt and quench of the insulator on the channel with PET-MAD, 10 runs (294 atoms): 1,460 to 2,778 s each on 16 vCPUs (AMD EPYC).", "r²SCAN relaxation of the stack in our DFT code, 10 runs (384 atoms): 321 to 833 s each on 16 vCPUs (AMD EPYC, Intel Xeon)."]}